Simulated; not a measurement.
{"formula": "Ca3Al2Sn4", "space_group": "C2/m", "property": "optical response and colour of a metal", "method": {"name": "r²SCAN", "program": "dft", "known_error": "In our tests on 21 metals, its reflectance near 633 nm missed the measured one by 4 percentage points in the median, but by 19 to 28 in copper, TiN and AuAl₂, and in an earlier test by 38 in VN."}, "notes": ["The spectrum is that of independent particles, without local fields or spin–orbit coupling. The free electrons' damping isn't calculated, but taken as 0.1 eV. The transitions between bands are smeared by 0.1 eV, and their lifetimes, which would smooth peaks and dips, are left out.", "A reflectance is a flat surface's at normal incidence, and the colour is that of its mirror reflection in daylight. They and ε are means over polarisations. The film is free-standing and has that mean ε, and the sunlight is AM1.5G. The sphere is far smaller than the wavelength, and a value for a range is a mean over photon energy.", "The lowest plasmon is taken as the first energy at which ε₁ rises through zero with an ε₂ under 2, or under 5 if that zero is sharp. The strongest peak of energy loss can lie far higher. Over 8 eV ε₁ often grazes zero, so the plasmon can be many eV wide, and another zero could have counted. Its energy hasn't been tested against measurement."], "structure": {"cell": {"a": 12.812, "b": 4.399, "c": 9.243, "beta": 110.82}, "sites": [["Ca", "2a", 0, 0, 0], ["Ca", "4i", 0.3833, 0, 0.3115], ["Al", "4i", 0.2917, 0, 0.639], ["Sn", "4i", 0.0895, 0, 0.3838], ["Sn", "4i", 0.2985, 0, 0.9422]], "relaxed_in": "r²SCAN", "starting_structure": "a calculated one from the Alexandria database"}, "values": {"unscreened_plasma_energy_of_free_electrons_eV": 1.65, "least_unscreened_plasma_energy_over_polarisations_eV": 0.78, "polarisation_of_plasmon_and_onset": "in the direction in which the crystal conducts best", "lowest_plasmon_eV": 12.72, "interband_onset_eV": null, "reflectance_percent": {"450 nm": 57, "550 nm": 54, "633 nm": 53, "650 nm": 53}, "permittivity_at_633_nm": {"ε1": 9.5, "ε2": 22}, "interband_ε2": {"0.5 eV": 9.4, "0.75 eV": 10, "1 eV": 20, "1.25 eV": 27, "1.5 eV": 29, "2 eV": 21, "3 eV": 22, "5 eV": 5.6}, "colour_CIELAB": {"L*": 78, "a*": 0, "b*": -3, "C*": 3}, "sunlight_absorbed_by_an_opaque_piece_percent": 47, "daylight_through_a_10_nm_film_percent": 19, "width_of_hyperbolic_range_eV": 0.0, "absorption_of_a_small_sphere_in_water_um2_per_um3": {"400 to 700 nm": 9.9, "700 to 1350 nm": 2.8}, "mean_interband_ε2_from_800_to_2500_nm": 19}, "ground_state": {"method": "r²SCAN", "program": "dft", "energy_above_hull_meV_per_atom": 40, "magnetic_order": "none"}, "notes_on_the_results": {"notes": ["The free electrons' plasma energy is 1.65 eV (2.0 at 21° from c, 1.9 along b and 0.8 at 42° from a). The plasmon is given for light polarised in the direction in which the crystal conducts best. That polarisation's ε₁ first rises through zero at 0.30 eV, but with an ε₂ of 36 that is too damped to count as a plasmon. The lowest zero that is sharp, or has little loss, is the plasmon at 12.72 eV.", "Up to 8 eV, the mean ε₂ of the transitions between bands has local peaks of 30 at 1.4 eV and 25 at 2.6 eV. For light polarised in the direction in which the crystal conducts best, the ε₂ of the transitions between bands is already over 1 at 0.3 eV, the lowest energy that is looked at, so no onset is given. A clear window, in which it stays under 1 just above the plasmon, is looked for only where the plasmon lies under 5 eV.", "At 633 nm, by axis, ε is −4.2 + 24i at 14° from c, 16 + 19i along b and 17 + 23i at 35° from a. Depending on the polarisation, the reflectance runs from 48 to 60%, a contrast of 12 points.", "The absorption of a small sphere of it in water has no strong, clear peak between 0.5 and 5 eV, but rises to 87 μm² per μm³ by 5 eV. The sphere's plasmon needs ε₁ near −3.5 and a small ε₂.", "From 1.58 eV to 3.06 eV, ε₁ is negative for one polarisation and positive for another, and that is the widest of several such stretches. But to count as hyperbolic it has to be larger in size than ε₂ in both, and no such range is 0.05 eV wide. Within that stretch it comes nearest at 1.80 eV, where ε is −6.7 + 30i at 22° from c and 21 + 21i at 43° from a."]}, "run_times": {"this_property": ["r²SCAN single point with independent-particle optics (9 atoms, 240 k-points, 120-point k-mesh for the optics, 129 bands, k·p interpolation between the k-points): 2.1 min on 4 vCPUs (AMD EPYC)."]}}